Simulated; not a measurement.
{"series": "A molecule breaks one of a surface atom's bonds (the proton's relay: none; the surface: Si(110), with one H on each top Si atom; the site: 1; the bond: to H; the atom's end groups: H; the atom's bonds to the solid: 3)", "what_changes": "the etchant", "about": "These values are gathered from the members' own records, and the series may have further members that aren't given here. A pair of members is compared in the methods that have both. The methods disagree on it if two put it in opposite orders, each by more than any stated margin, and it's otherwise too close to tell if one is within that margin. Signs are counted likewise. A percentage is null where the mean size is within the margin. Agreement between methods doesn't show that they're right.", "quantities": [{"quantity": "the barrier from the lowest earlier minimum on the surface to the saddle, in eV", "methods_and_checks": [{"for": ["Br₂", "Cl₂", "H₂O₂"], "about": "Plane-wave PAW DFT on slabs in VASP 6.6.1, with no zero-point terms. A learned potential proposed the structures, r²SCAN+rVV10 converged them, and any other method is a single point on those. Where 17 saddles from the same search were set against experiments, mostly for small molecules on silicon and metals, r²SCAN+rVV10's energy from the gas was off by 0.38 eV on average (70% of their mean size), and too low in 16. Against seven measured activation energies of eliminations from silanes, halodisilanes and germanes in the gas, r²SCAN+rVV10 with zero-point terms was off by 0.18 eV on average (8%), and missed our mark on the changes between like reactions (0.28 eV off, or about 100% of their mean size). On those molecules ωB97M-V (7%) and CCSD(T) (5%) met our marks. The highest step of one atom's removal didn't predict the measured activation energies of eight whole etches of Si and SiO₂, and missed our mark. Three of those, all by halogens or their atoms, had a stage for which no path to a stable product was found, and the other five were off by 0.8 eV on average (about 80%). These checks, and any counts of repeated searches, are from calculations in our DFT code, another code. The quickest 26 of 28 steps that were searched afresh in both codes had the same sort of outcome, though in one a search found only a part of the path. Their r²SCAN+rVV10 barriers and other energies differed by a mean 0.018 eV (under 2%), and by at most 0.05 eV but for two reaction energies (0.13 and 0.28 eV), whose searches probably found different products. The other 2 weren't compared. RPBE has no dispersion term, so can put a state that dispersion binds, as it does a large adsorbed molecule, far too high. The methods' agreement is therefore also counted without it."}, {"for": ["F₂", "HBr", "HCl", "HF", "H₂O", "MeOH"], "about": "Plane-wave PAW DFT on slabs in VASP 6.6.1, with no zero-point terms. A learned potential proposed the structures, r²SCAN+rVV10 converged them, and any other method is a single point on those. Where 17 saddles from the same search were set against experiments, mostly for small molecules on silicon and metals, r²SCAN+rVV10's energy from the gas was off by 0.38 eV on average (70% of their mean size), and too low in 16. Against seven measured activation energies of eliminations from silanes, halodisilanes and germanes in the gas, r²SCAN+rVV10 with zero-point terms was off by 0.18 eV on average (8%), and missed our mark on the changes between like reactions (0.28 eV off, or about 100% of their mean size). On those molecules ωB97M-V (7%) and CCSD(T) (5%) met our marks. The highest step of one atom's removal didn't predict the measured activation energies of eight whole etches of Si and SiO₂, and missed our mark. Three of those, all by halogens or their atoms, had a stage for which no path to a stable product was found, and the other five were off by 0.8 eV on average (about 80%). These checks, and any counts of repeated searches, are from calculations in our DFT code, another code. The quickest 26 of 28 steps that were searched afresh in both codes had the same sort of outcome, though in one a search found only a part of the path. Their r²SCAN+rVV10 barriers and other energies differed by a mean 0.018 eV (under 2%), and by at most 0.05 eV but for two reaction energies (0.13 and 0.28 eV), whose searches probably found different products. The other 2 weren't compared. RPBE has no dispersion term, so can put a state that dispersion binds, as it does a large adsorbed molecule, far too high. The methods' agreement is therefore also counted without it. A value “on a cluster” is a hybrid's on the slab, corrected to the named method on a cluster that is cut from it, and so isn't independent of that hybrid's."}], "members": [{"member": "Br₂", "note": "No path was found. A search for the etchant's first reaction there has a record of its own."}, {"member": "Cl₂", "note": "No path was found. A search for the etchant's first reaction there has a record of its own."}, {"member": "F₂", "note": "A path with no barrier was found. A search for the etchant's first reaction there has a record of its own. Its path was found by leading the etchant in along one line, and a free one may react elsewhere first. Its molecule's second half binds only later, and may well land elsewhere."}, {"member": "HBr", "r²SCAN+rVV10": 1.21, "CCSD(T) on a cluster": 1.48, "HSE06-D3(BJ)": 1.25, "rev-vdW-DF2": 1.11, "RPBE": 1.34, "ωB97M-V on a cluster": 1.38}, {"member": "HCl", "r²SCAN+rVV10": 1.36, "CCSD(T) on a cluster": 1.66, "HSE06-D3(BJ)": 1.43, "rev-vdW-DF2": 1.26, "RPBE": 1.49, "ωB97M-V on a cluster": 1.55}, {"member": "HF", "r²SCAN+rVV10": 1.36, "CCSD(T) on a cluster": 1.67, "HSE06-D3(BJ)": 1.5, "rev-vdW-DF2": 1.27, "RPBE": 1.46, "ωB97M-V on a cluster": 1.52}, {"member": "H₂O", "r²SCAN+rVV10": 1.5, "CCSD(T) on a cluster": 1.81, "HSE06-D3(BJ)": 1.6, "rev-vdW-DF2": 1.45, "RPBE": 1.74, "ωB97M-V on a cluster": 1.68}, {"member": "H₂O₂", "note": "No path was found. A search for the etchant's first reaction there has a record of its own."}, {"member": "MeOH", "r²SCAN+rVV10": 1.53, "CCSD(T) on a cluster": 1.76, "HSE06-D3(BJ)": 1.6, "rev-vdW-DF2": 1.45, "RPBE": 1.75, "ωB97M-V on a cluster": 1.7}], "agreement": {"margin": 0.03, "all methods but CCSD(T) on a cluster and RPBE and ωB97M-V on a cluster": {"on_each_member's_sign": {"agree": 5, "disagree": 0}, "on_each_pair's_order": {"agree": 8, "disagree": 0, "too_close_to_tell": 2}}, "all methods": {"on_each_member's_sign": {"agree": 5, "disagree": 0}, "on_each_pair's_order": {"agree": 8, "disagree": 0, "too_close_to_tell": 2}}, "HSE06-D3(BJ) against r²SCAN+rVV10": {"on_each_member's_sign": {"agree": 5, "disagree": 0}, "on_each_pair's_order": {"agree": 8, "disagree": 0, "too_close_to_tell": 2}, "mean_difference": 0.084, "mean_absolute_difference_as_percent_of_the_mean_size": 6.0, "mean_absolute_difference_in_changes_between_members_as_percent_of_their_mean_size": 29.5}, "rev-vdW-DF2 against r²SCAN+rVV10": {"on_each_member's_sign": {"agree": 5, "disagree": 0}, "on_each_pair's_order": {"agree": 8, "disagree": 0, "too_close_to_tell": 2}, "mean_difference": -0.084, "mean_absolute_difference_as_percent_of_the_mean_size": 6.0, "mean_absolute_difference_in_changes_between_members_as_percent_of_their_mean_size": 15.4}, "CCSD(T) on a cluster against r²SCAN+rVV10": {"on_each_member's_sign": {"agree": 5, "disagree": 0}, "on_each_pair's_order": {"agree": 8, "disagree": 0, "too_close_to_tell": 2}, "mean_difference": 0.284, "mean_absolute_difference_as_percent_of_the_mean_size": 20.4, "mean_absolute_difference_in_changes_between_members_as_percent_of_their_mean_size": 25.6}, "RPBE against r²SCAN+rVV10": {"on_each_member's_sign": {"agree": 5, "disagree": 0}, "on_each_pair's_order": {"agree": 8, "disagree": 0, "too_close_to_tell": 2}, "mean_difference": 0.164, "mean_absolute_difference_as_percent_of_the_mean_size": 11.8, "mean_absolute_difference_in_changes_between_members_as_percent_of_their_mean_size": 47.4}, "ωB97M-V on a cluster against r²SCAN+rVV10": {"on_each_member's_sign": {"agree": 5, "disagree": 0}, "on_each_pair's_order": {"agree": 8, "disagree": 0, "too_close_to_tell": 2}, "mean_difference": 0.174, "mean_absolute_difference_as_percent_of_the_mean_size": 12.5, "mean_absolute_difference_in_changes_between_members_as_percent_of_their_mean_size": 9.0}}}, {"quantity": "the largest rise on the whole way from the reactants to the products, any desorption included, in eV", "methods_and_checks": [{"for": ["Br₂", "Cl₂", "H₂O₂"], "about": "Plane-wave PAW DFT on slabs in VASP 6.6.1, with no zero-point terms. A learned potential proposed the structures, r²SCAN+rVV10 converged them, and any other method is a single point on those. Where 17 saddles from the same search were set against experiments, mostly for small molecules on silicon and metals, r²SCAN+rVV10's energy from the gas was off by 0.38 eV on average (70% of their mean size), and too low in 16. Against seven measured activation energies of eliminations from silanes, halodisilanes and germanes in the gas, r²SCAN+rVV10 with zero-point terms was off by 0.18 eV on average (8%), and missed our mark on the changes between like reactions (0.28 eV off, or about 100% of their mean size). On those molecules ωB97M-V (7%) and CCSD(T) (5%) met our marks. The highest step of one atom's removal didn't predict the measured activation energies of eight whole etches of Si and SiO₂, and missed our mark. Three of those, all by halogens or their atoms, had a stage for which no path to a stable product was found, and the other five were off by 0.8 eV on average (about 80%). These checks, and any counts of repeated searches, are from calculations in our DFT code, another code. The quickest 26 of 28 steps that were searched afresh in both codes had the same sort of outcome, though in one a search found only a part of the path. Their r²SCAN+rVV10 barriers and other energies differed by a mean 0.018 eV (under 2%), and by at most 0.05 eV but for two reaction energies (0.13 and 0.28 eV), whose searches probably found different products. The other 2 weren't compared. RPBE has no dispersion term, so can put a state that dispersion binds, as it does a large adsorbed molecule, far too high. The methods' agreement is therefore also counted without it."}, {"for": ["F₂", "HBr", "HCl", "HF", "H₂O", "MeOH"], "about": "Plane-wave PAW DFT on slabs in VASP 6.6.1, with no zero-point terms. A learned potential proposed the structures, r²SCAN+rVV10 converged them, and any other method is a single point on those. Where 17 saddles from the same search were set against experiments, mostly for small molecules on silicon and metals, r²SCAN+rVV10's energy from the gas was off by 0.38 eV on average (70% of their mean size), and too low in 16. Against seven measured activation energies of eliminations from silanes, halodisilanes and germanes in the gas, r²SCAN+rVV10 with zero-point terms was off by 0.18 eV on average (8%), and missed our mark on the changes between like reactions (0.28 eV off, or about 100% of their mean size). On those molecules ωB97M-V (7%) and CCSD(T) (5%) met our marks. The highest step of one atom's removal didn't predict the measured activation energies of eight whole etches of Si and SiO₂, and missed our mark. Three of those, all by halogens or their atoms, had a stage for which no path to a stable product was found, and the other five were off by 0.8 eV on average (about 80%). These checks, and any counts of repeated searches, are from calculations in our DFT code, another code. The quickest 26 of 28 steps that were searched afresh in both codes had the same sort of outcome, though in one a search found only a part of the path. Their r²SCAN+rVV10 barriers and other energies differed by a mean 0.018 eV (under 2%), and by at most 0.05 eV but for two reaction energies (0.13 and 0.28 eV), whose searches probably found different products. The other 2 weren't compared. RPBE has no dispersion term, so can put a state that dispersion binds, as it does a large adsorbed molecule, far too high. The methods' agreement is therefore also counted without it. A value “on a cluster” is a hybrid's on the slab, corrected to the named method on a cluster that is cut from it, and so isn't independent of that hybrid's."}], "members": [{"member": "Br₂", "note": "No path was found. A search for the etchant's first reaction there has a record of its own."}, {"member": "Cl₂", "note": "No path was found. A search for the etchant's first reaction there has a record of its own."}, {"member": "F₂", "note": "No saddle was found. Its own record lists a doubt. A search for the etchant's first reaction there has a record of its own. Its path was found by leading the etchant in along one line, and a free one may react elsewhere first. Its molecule's second half binds only later, and may well land elsewhere.", "r²SCAN+rVV10": 0.13, "CCSD(T) on a cluster": 0.09, "HSE06-D3(BJ)": 0.1, "rev-vdW-DF2": 0.11, "RPBE": 0.0, "ωB97M-V on a cluster": 0.1}, {"member": "HBr", "r²SCAN+rVV10": 1.21, "CCSD(T) on a cluster": 1.48, "HSE06-D3(BJ)": 1.25, "rev-vdW-DF2": 1.11, "RPBE": 1.38, "ωB97M-V on a cluster": 1.38}, {"member": "HCl", "r²SCAN+rVV10": 1.36, "CCSD(T) on a cluster": 1.66, "HSE06-D3(BJ)": 1.43, "rev-vdW-DF2": 1.26, "RPBE": 1.52, "ωB97M-V on a cluster": 1.55}, {"member": "HF", "r²SCAN+rVV10": 1.36, "CCSD(T) on a cluster": 1.67, "HSE06-D3(BJ)": 1.5, "rev-vdW-DF2": 1.27, "RPBE": 1.46, "ωB97M-V on a cluster": 1.52}, {"member": "H₂O", "r²SCAN+rVV10": 1.5, "CCSD(T) on a cluster": 1.81, "HSE06-D3(BJ)": 1.6, "rev-vdW-DF2": 1.45, "RPBE": 1.79, "ωB97M-V on a cluster": 1.68}, {"member": "H₂O₂", "note": "No path was found. A search for the etchant's first reaction there has a record of its own."}, {"member": "MeOH", "r²SCAN+rVV10": 1.53, "CCSD(T) on a cluster": 1.76, "HSE06-D3(BJ)": 1.6, "rev-vdW-DF2": 1.45, "RPBE": 1.86, "ωB97M-V on a cluster": 1.7}], "agreement": {"margin": 0.03, "all methods but CCSD(T) on a cluster and RPBE and ωB97M-V on a cluster": {"on_each_member's_sign": {"agree": 6, "disagree": 0}, "on_each_pair's_order": {"agree": 13, "disagree": 0, "too_close_to_tell": 2}}, "all methods": {"on_each_member's_sign": {"agree": 5, "disagree": 0, "too_close_to_tell": 1}, "on_each_pair's_order": {"agree": 13, "disagree": 2}}, "HSE06-D3(BJ) against r²SCAN+rVV10": {"on_each_member's_sign": {"agree": 6, "disagree": 0}, "on_each_pair's_order": {"agree": 13, "disagree": 0, "too_close_to_tell": 2}, "mean_difference": 0.065, "mean_absolute_difference_as_percent_of_the_mean_size": 6.3, "mean_absolute_difference_in_changes_between_members_as_percent_of_their_mean_size": 13.1}, "rev-vdW-DF2 against r²SCAN+rVV10": {"on_each_member's_sign": {"agree": 6, "disagree": 0}, "on_each_pair's_order": {"agree": 13, "disagree": 0, "too_close_to_tell": 2}, "mean_difference": -0.0733, "mean_absolute_difference_as_percent_of_the_mean_size": 6.2, "mean_absolute_difference_in_changes_between_members_as_percent_of_their_mean_size": 7.1}, "CCSD(T) on a cluster against r²SCAN+rVV10": {"on_each_member's_sign": {"agree": 6, "disagree": 0}, "on_each_pair's_order": {"agree": 13, "disagree": 0, "too_close_to_tell": 2}, "mean_difference": 0.23, "mean_absolute_difference_as_percent_of_the_mean_size": 20.6, "mean_absolute_difference_in_changes_between_members_as_percent_of_their_mean_size": 25.7}, "RPBE against r²SCAN+rVV10": {"on_each_member's_sign": {"agree": 5, "disagree": 0, "too_close_to_tell": 1}, "on_each_pair's_order": {"agree": 13, "disagree": 0, "too_close_to_tell": 2}, "mean_difference": 0.153, "mean_absolute_difference_as_percent_of_the_mean_size": 16.6, "mean_absolute_difference_in_changes_between_members_as_percent_of_their_mean_size": 36.6}, "ωB97M-V on a cluster against r²SCAN+rVV10": {"on_each_member's_sign": {"agree": 6, "disagree": 0}, "on_each_pair's_order": {"agree": 13, "disagree": 0, "too_close_to_tell": 2}, "mean_difference": 0.14, "mean_absolute_difference_as_percent_of_the_mean_size": 12.7, "mean_absolute_difference_in_changes_between_members_as_percent_of_their_mean_size": 14.7}}}, {"quantity": "the saddle's energy from the gas, in eV", "methods_and_checks": [{"for": ["Br₂", "Cl₂", "H₂O₂"], "about": "Plane-wave PAW DFT on slabs in VASP 6.6.1, with no zero-point terms. A learned potential proposed the structures, r²SCAN+rVV10 converged them, and any other method is a single point on those. Where 17 saddles from the same search were set against experiments, mostly for small molecules on silicon and metals, r²SCAN+rVV10's energy from the gas was off by 0.38 eV on average (70% of their mean size), and too low in 16. Against seven measured activation energies of eliminations from silanes, halodisilanes and germanes in the gas, r²SCAN+rVV10 with zero-point terms was off by 0.18 eV on average (8%), and missed our mark on the changes between like reactions (0.28 eV off, or about 100% of their mean size). On those molecules ωB97M-V (7%) and CCSD(T) (5%) met our marks. The highest step of one atom's removal didn't predict the measured activation energies of eight whole etches of Si and SiO₂, and missed our mark. Three of those, all by halogens or their atoms, had a stage for which no path to a stable product was found, and the other five were off by 0.8 eV on average (about 80%). These checks, and any counts of repeated searches, are from calculations in our DFT code, another code. The quickest 26 of 28 steps that were searched afresh in both codes had the same sort of outcome, though in one a search found only a part of the path. Their r²SCAN+rVV10 barriers and other energies differed by a mean 0.018 eV (under 2%), and by at most 0.05 eV but for two reaction energies (0.13 and 0.28 eV), whose searches probably found different products. The other 2 weren't compared. RPBE has no dispersion term, so can put a state that dispersion binds, as it does a large adsorbed molecule, far too high. The methods' agreement is therefore also counted without it."}, {"for": ["F₂", "HBr", "HCl", "HF", "H₂O", "MeOH"], "about": "Plane-wave PAW DFT on slabs in VASP 6.6.1, with no zero-point terms. A learned potential proposed the structures, r²SCAN+rVV10 converged them, and any other method is a single point on those. Where 17 saddles from the same search were set against experiments, mostly for small molecules on silicon and metals, r²SCAN+rVV10's energy from the gas was off by 0.38 eV on average (70% of their mean size), and too low in 16. Against seven measured activation energies of eliminations from silanes, halodisilanes and germanes in the gas, r²SCAN+rVV10 with zero-point terms was off by 0.18 eV on average (8%), and missed our mark on the changes between like reactions (0.28 eV off, or about 100% of their mean size). On those molecules ωB97M-V (7%) and CCSD(T) (5%) met our marks. The highest step of one atom's removal didn't predict the measured activation energies of eight whole etches of Si and SiO₂, and missed our mark. Three of those, all by halogens or their atoms, had a stage for which no path to a stable product was found, and the other five were off by 0.8 eV on average (about 80%). These checks, and any counts of repeated searches, are from calculations in our DFT code, another code. The quickest 26 of 28 steps that were searched afresh in both codes had the same sort of outcome, though in one a search found only a part of the path. Their r²SCAN+rVV10 barriers and other energies differed by a mean 0.018 eV (under 2%), and by at most 0.05 eV but for two reaction energies (0.13 and 0.28 eV), whose searches probably found different products. The other 2 weren't compared. RPBE has no dispersion term, so can put a state that dispersion binds, as it does a large adsorbed molecule, far too high. The methods' agreement is therefore also counted without it. A value “on a cluster” is a hybrid's on the slab, corrected to the named method on a cluster that is cut from it, and so isn't independent of that hybrid's."}], "members": [{"member": "Br₂", "note": "No path was found. A search for the etchant's first reaction there has a record of its own."}, {"member": "Cl₂", "note": "No path was found. A search for the etchant's first reaction there has a record of its own."}, {"member": "F₂", "note": "A path with no barrier was found. A search for the etchant's first reaction there has a record of its own. Its path was found by leading the etchant in along one line, and a free one may react elsewhere first. Its molecule's second half binds only later, and may well land elsewhere."}, {"member": "HBr", "r²SCAN+rVV10": 1.08, "CCSD(T) on a cluster": 1.35, "HSE06-D3(BJ)": 1.07, "rev-vdW-DF2": 0.97, "RPBE": 1.38, "ωB97M-V on a cluster": 1.26}, {"member": "HCl", "r²SCAN+rVV10": 1.23, "CCSD(T) on a cluster": 1.54, "HSE06-D3(BJ)": 1.27, "rev-vdW-DF2": 1.12, "RPBE": 1.52, "ωB97M-V on a cluster": 1.42}, {"member": "HF", "r²SCAN+rVV10": 1.23, "CCSD(T) on a cluster": 1.58, "HSE06-D3(BJ)": 1.38, "rev-vdW-DF2": 1.15, "RPBE": 1.45, "ωB97M-V on a cluster": 1.41}, {"member": "H₂O", "r²SCAN+rVV10": 1.37, "CCSD(T) on a cluster": 1.7, "HSE06-D3(BJ)": 1.47, "rev-vdW-DF2": 1.32, "RPBE": 1.79, "ωB97M-V on a cluster": 1.56}, {"member": "H₂O₂", "note": "No path was found. A search for the etchant's first reaction there has a record of its own."}, {"member": "MeOH", "r²SCAN+rVV10": 1.31, "CCSD(T) on a cluster": 1.56, "HSE06-D3(BJ)": 1.39, "rev-vdW-DF2": 1.24, "RPBE": 1.86, "ωB97M-V on a cluster": 1.47}], "agreement": {"margin": 0.03, "all methods but CCSD(T) on a cluster and RPBE and ωB97M-V on a cluster": {"on_each_member's_sign": {"agree": 5, "disagree": 0}, "on_each_pair's_order": {"agree": 8, "disagree": 0, "too_close_to_tell": 2}}, "all methods": {"on_each_member's_sign": {"agree": 5, "disagree": 0}, "on_each_pair's_order": {"agree": 6, "disagree": 2, "too_close_to_tell": 2}}, "HSE06-D3(BJ) against r²SCAN+rVV10": {"on_each_member's_sign": {"agree": 5, "disagree": 0}, "on_each_pair's_order": {"agree": 8, "disagree": 0, "too_close_to_tell": 2}, "mean_difference": 0.072, "mean_absolute_difference_as_percent_of_the_mean_size": 6.1, "mean_absolute_difference_in_changes_between_members_as_percent_of_their_mean_size": 57.6}, "rev-vdW-DF2 against r²SCAN+rVV10": {"on_each_member's_sign": {"agree": 5, "disagree": 0}, "on_each_pair's_order": {"agree": 9, "disagree": 0, "too_close_to_tell": 1}, "mean_difference": -0.084, "mean_absolute_difference_as_percent_of_the_mean_size": 6.8, "mean_absolute_difference_in_changes_between_members_as_percent_of_their_mean_size": 24.2}, "CCSD(T) on a cluster against r²SCAN+rVV10": {"on_each_member's_sign": {"agree": 5, "disagree": 0}, "on_each_pair's_order": {"agree": 7, "disagree": 0, "too_close_to_tell": 3}, "mean_difference": 0.302, "mean_absolute_difference_as_percent_of_the_mean_size": 24.3, "mean_absolute_difference_in_changes_between_members_as_percent_of_their_mean_size": 39.4}, "RPBE against r²SCAN+rVV10": {"on_each_member's_sign": {"agree": 5, "disagree": 0}, "on_each_pair's_order": {"agree": 8, "disagree": 1, "too_close_to_tell": 1}, "mean_difference": 0.356, "mean_absolute_difference_as_percent_of_the_mean_size": 28.6, "mean_absolute_difference_in_changes_between_members_as_percent_of_their_mean_size": 119.7}, "ωB97M-V on a cluster against r²SCAN+rVV10": {"on_each_member's_sign": {"agree": 5, "disagree": 0}, "on_each_pair's_order": {"agree": 9, "disagree": 0, "too_close_to_tell": 1}, "mean_difference": 0.18, "mean_absolute_difference_as_percent_of_the_mean_size": 14.5, "mean_absolute_difference_in_changes_between_members_as_percent_of_their_mean_size": 10.6}}}, {"quantity": "the adsorption energy, in eV", "methods_and_checks": [{"for": ["Br₂", "H₂O₂"], "about": "Plane-wave PAW DFT on slabs in VASP 6.6.1, with no zero-point terms. A learned potential proposed the structures, r²SCAN+rVV10 converged them, and any other method is a single point on those. Where 17 saddles from the same search were set against experiments, mostly for small molecules on silicon and metals, r²SCAN+rVV10's energy from the gas was off by 0.38 eV on average (70% of their mean size), and too low in 16. Against seven measured activation energies of eliminations from silanes, halodisilanes and germanes in the gas, r²SCAN+rVV10 with zero-point terms was off by 0.18 eV on average (8%), and missed our mark on the changes between like reactions (0.28 eV off, or about 100% of their mean size). On those molecules ωB97M-V (7%) and CCSD(T) (5%) met our marks. The highest step of one atom's removal didn't predict the measured activation energies of eight whole etches of Si and SiO₂, and missed our mark. Three of those, all by halogens or their atoms, had a stage for which no path to a stable product was found, and the other five were off by 0.8 eV on average (about 80%). These checks, and any counts of repeated searches, are from calculations in our DFT code, another code. The quickest 26 of 28 steps that were searched afresh in both codes had the same sort of outcome, though in one a search found only a part of the path. Their r²SCAN+rVV10 barriers and other energies differed by a mean 0.018 eV (under 2%), and by at most 0.05 eV but for two reaction energies (0.13 and 0.28 eV), whose searches probably found different products. The other 2 weren't compared. RPBE has no dispersion term, so can put a state that dispersion binds, as it does a large adsorbed molecule, far too high. The methods' agreement is therefore also counted without it."}, {"for": ["HBr", "HCl", "HF", "H₂O", "MeOH"], "about": "Plane-wave PAW DFT on slabs in VASP 6.6.1, with no zero-point terms. A learned potential proposed the structures, r²SCAN+rVV10 converged them, and any other method is a single point on those. Where 17 saddles from the same search were set against experiments, mostly for small molecules on silicon and metals, r²SCAN+rVV10's energy from the gas was off by 0.38 eV on average (70% of their mean size), and too low in 16. Against seven measured activation energies of eliminations from silanes, halodisilanes and germanes in the gas, r²SCAN+rVV10 with zero-point terms was off by 0.18 eV on average (8%), and missed our mark on the changes between like reactions (0.28 eV off, or about 100% of their mean size). On those molecules ωB97M-V (7%) and CCSD(T) (5%) met our marks. The highest step of one atom's removal didn't predict the measured activation energies of eight whole etches of Si and SiO₂, and missed our mark. Three of those, all by halogens or their atoms, had a stage for which no path to a stable product was found, and the other five were off by 0.8 eV on average (about 80%). These checks, and any counts of repeated searches, are from calculations in our DFT code, another code. The quickest 26 of 28 steps that were searched afresh in both codes had the same sort of outcome, though in one a search found only a part of the path. Their r²SCAN+rVV10 barriers and other energies differed by a mean 0.018 eV (under 2%), and by at most 0.05 eV but for two reaction energies (0.13 and 0.28 eV), whose searches probably found different products. The other 2 weren't compared. RPBE has no dispersion term, so can put a state that dispersion binds, as it does a large adsorbed molecule, far too high. The methods' agreement is therefore also counted without it. A value “on a cluster” is a hybrid's on the slab, corrected to the named method on a cluster that is cut from it, and so isn't independent of that hybrid's."}], "members": [{"member": "Br₂", "note": "Its own record lists a doubt. A search for the etchant's first reaction there has a record of its own.", "r²SCAN+rVV10": -0.3, "HSE06-D3(BJ)": -0.33, "rev-vdW-DF2": -0.34, "RPBE": 0.03}, {"member": "HBr", "r²SCAN+rVV10": -0.13, "CCSD(T) on a cluster": -0.13, "HSE06-D3(BJ)": -0.18, "rev-vdW-DF2": -0.15, "RPBE": 0.04, "ωB97M-V on a cluster": -0.12}, {"member": "HCl", "r²SCAN+rVV10": -0.13, "CCSD(T) on a cluster": -0.12, "HSE06-D3(BJ)": -0.16, "rev-vdW-DF2": -0.14, "RPBE": 0.03, "ωB97M-V on a cluster": -0.12}, {"member": "HF", "r²SCAN+rVV10": -0.13, "CCSD(T) on a cluster": -0.08, "HSE06-D3(BJ)": -0.12, "rev-vdW-DF2": -0.12, "RPBE": -0.01, "ωB97M-V on a cluster": -0.11}, {"member": "H₂O", "r²SCAN+rVV10": -0.14, "CCSD(T) on a cluster": -0.11, "HSE06-D3(BJ)": -0.13, "rev-vdW-DF2": -0.13, "RPBE": 0.05, "ωB97M-V on a cluster": -0.12}, {"member": "H₂O₂", "note": "Its own record lists a doubt. A search for the etchant's first reaction there has a record of its own.", "r²SCAN+rVV10": -0.2, "HSE06-D3(BJ)": -0.17, "rev-vdW-DF2": -0.19, "RPBE": 0.08}, {"member": "MeOH", "r²SCAN+rVV10": -0.23, "CCSD(T) on a cluster": -0.21, "HSE06-D3(BJ)": -0.21, "rev-vdW-DF2": -0.21, "RPBE": 0.11, "ωB97M-V on a cluster": -0.22}], "agreement": {"margin": 0.03, "all methods but RPBE and CCSD(T) on a cluster and ωB97M-V on a cluster": {"on_each_member's_sign": {"agree": 7, "disagree": 0}, "on_each_pair's_order": {"agree": 11, "disagree": 0, "too_close_to_tell": 10}}, "all methods": {"on_each_member's_sign": {"agree": 0, "disagree": 4, "too_close_to_tell": 3}, "on_each_pair's_order": {"agree": 2, "disagree": 10, "too_close_to_tell": 9}}, "HSE06-D3(BJ) against r²SCAN+rVV10": {"on_each_member's_sign": {"agree": 7, "disagree": 0}, "on_each_pair's_order": {"agree": 11, "disagree": 0, "too_close_to_tell": 10}, "mean_difference": -0.00571, "mean_absolute_difference_as_percent_of_the_mean_size": 14.3, "mean_absolute_difference_in_changes_between_members_as_percent_of_their_mean_size": 48.7}, "rev-vdW-DF2 against r²SCAN+rVV10": {"on_each_member's_sign": {"agree": 7, "disagree": 0}, "on_each_pair's_order": {"agree": 14, "disagree": 0, "too_close_to_tell": 7}, "mean_difference": -0.00286, "mean_absolute_difference_as_percent_of_the_mean_size": 9.5, "mean_absolute_difference_in_changes_between_members_as_percent_of_their_mean_size": 33.3}, "RPBE against r²SCAN+rVV10": {"on_each_member's_sign": {"agree": 0, "disagree": 4, "too_close_to_tell": 3}, "on_each_pair's_order": {"agree": 2, "disagree": 8, "too_close_to_tell": 11}, "mean_difference": 0.227, "mean_absolute_difference_as_percent_of_the_mean_size": 126.2, "mean_absolute_difference_in_changes_between_members_as_percent_of_their_mean_size": 142.3}, "CCSD(T) on a cluster against r²SCAN+rVV10": {"on_each_member's_sign": {"agree": 5, "disagree": 0}, "on_each_pair's_order": {"agree": 4, "disagree": 0, "too_close_to_tell": 6}, "mean_difference": 0.022, "mean_absolute_difference_as_percent_of_the_mean_size": 14.5, "mean_absolute_difference_in_changes_between_members_as_percent_of_their_mean_size": 57.1}, "ωB97M-V on a cluster against r²SCAN+rVV10": {"on_each_member's_sign": {"agree": 5, "disagree": 0}, "on_each_pair's_order": {"agree": 4, "disagree": 0, "too_close_to_tell": 6}, "mean_difference": 0.014, "mean_absolute_difference_as_percent_of_the_mean_size": 9.2, "mean_absolute_difference_in_changes_between_members_as_percent_of_their_mean_size": 14.3}}}, {"quantity": "the reaction energy, in eV", "methods_and_checks": [{"for": ["Br₂", "Cl₂", "H₂O₂"], "about": "Plane-wave PAW DFT on slabs in VASP 6.6.1, with no zero-point terms. A learned potential proposed the structures, r²SCAN+rVV10 converged them, and any other method is a single point on those. Where 17 saddles from the same search were set against experiments, mostly for small molecules on silicon and metals, r²SCAN+rVV10's energy from the gas was off by 0.38 eV on average (70% of their mean size), and too low in 16. Against seven measured activation energies of eliminations from silanes, halodisilanes and germanes in the gas, r²SCAN+rVV10 with zero-point terms was off by 0.18 eV on average (8%), and missed our mark on the changes between like reactions (0.28 eV off, or about 100% of their mean size). On those molecules ωB97M-V (7%) and CCSD(T) (5%) met our marks. The highest step of one atom's removal didn't predict the measured activation energies of eight whole etches of Si and SiO₂, and missed our mark. Three of those, all by halogens or their atoms, had a stage for which no path to a stable product was found, and the other five were off by 0.8 eV on average (about 80%). These checks, and any counts of repeated searches, are from calculations in our DFT code, another code. The quickest 26 of 28 steps that were searched afresh in both codes had the same sort of outcome, though in one a search found only a part of the path. Their r²SCAN+rVV10 barriers and other energies differed by a mean 0.018 eV (under 2%), and by at most 0.05 eV but for two reaction energies (0.13 and 0.28 eV), whose searches probably found different products. The other 2 weren't compared. RPBE has no dispersion term, so can put a state that dispersion binds, as it does a large adsorbed molecule, far too high. The methods' agreement is therefore also counted without it."}, {"for": ["F₂", "HBr", "HCl", "HF", "H₂O", "MeOH"], "about": "Plane-wave PAW DFT on slabs in VASP 6.6.1, with no zero-point terms. A learned potential proposed the structures, r²SCAN+rVV10 converged them, and any other method is a single point on those. Where 17 saddles from the same search were set against experiments, mostly for small molecules on silicon and metals, r²SCAN+rVV10's energy from the gas was off by 0.38 eV on average (70% of their mean size), and too low in 16. Against seven measured activation energies of eliminations from silanes, halodisilanes and germanes in the gas, r²SCAN+rVV10 with zero-point terms was off by 0.18 eV on average (8%), and missed our mark on the changes between like reactions (0.28 eV off, or about 100% of their mean size). On those molecules ωB97M-V (7%) and CCSD(T) (5%) met our marks. The highest step of one atom's removal didn't predict the measured activation energies of eight whole etches of Si and SiO₂, and missed our mark. Three of those, all by halogens or their atoms, had a stage for which no path to a stable product was found, and the other five were off by 0.8 eV on average (about 80%). These checks, and any counts of repeated searches, are from calculations in our DFT code, another code. The quickest 26 of 28 steps that were searched afresh in both codes had the same sort of outcome, though in one a search found only a part of the path. Their r²SCAN+rVV10 barriers and other energies differed by a mean 0.018 eV (under 2%), and by at most 0.05 eV but for two reaction energies (0.13 and 0.28 eV), whose searches probably found different products. The other 2 weren't compared. RPBE has no dispersion term, so can put a state that dispersion binds, as it does a large adsorbed molecule, far too high. The methods' agreement is therefore also counted without it. A value “on a cluster” is a hybrid's on the slab, corrected to the named method on a cluster that is cut from it, and so isn't independent of that hybrid's."}], "members": [{"member": "Br₂", "note": "Its own record lists a doubt. A search for the etchant's first reaction there has a record of its own.", "r²SCAN+rVV10": -1.95, "HSE06-D3(BJ)": -2.0, "rev-vdW-DF2": -1.79, "RPBE": -1.52}, {"member": "Cl₂", "note": "Its own record lists a doubt. A search for the etchant's first reaction there has a record of its own.", "r²SCAN+rVV10": -2.76, "HSE06-D3(BJ)": -2.76, "rev-vdW-DF2": -2.57, "RPBE": -2.36}, {"member": "F₂", "note": "Its own record lists a doubt. A search for the etchant's first reaction there has a record of its own.", "r²SCAN+rVV10": -6.65, "CCSD(T) on a cluster": -6.74, "HSE06-D3(BJ)": -6.65, "rev-vdW-DF2": -6.4, "RPBE": -6.25, "ωB97M-V on a cluster": -6.73}, {"member": "HBr", "r²SCAN+rVV10": -0.88, "CCSD(T) on a cluster": -0.88, "HSE06-D3(BJ)": -0.91, "rev-vdW-DF2": -0.92, "RPBE": -0.57, "ωB97M-V on a cluster": -0.9}, {"member": "HCl", "r²SCAN+rVV10": -0.82, "CCSD(T) on a cluster": -0.78, "HSE06-D3(BJ)": -0.8, "rev-vdW-DF2": -0.85, "RPBE": -0.54, "ωB97M-V on a cluster": -0.81}, {"member": "HF", "r²SCAN+rVV10": -1.01, "CCSD(T) on a cluster": -0.91, "HSE06-D3(BJ)": -0.83, "rev-vdW-DF2": -0.98, "RPBE": -0.85, "ωB97M-V on a cluster": -0.94}, {"member": "H₂O", "r²SCAN+rVV10": -0.62, "CCSD(T) on a cluster": -0.54, "HSE06-D3(BJ)": -0.48, "rev-vdW-DF2": -0.61, "RPBE": -0.37, "ωB97M-V on a cluster": -0.55}, {"member": "H₂O₂", "note": "Its own record lists a doubt. A search for the etchant's first reaction there has a record of its own.", "r²SCAN+rVV10": -4.25, "HSE06-D3(BJ)": -4.22, "rev-vdW-DF2": -4.04, "RPBE": -3.86}, {"member": "MeOH", "r²SCAN+rVV10": -0.71, "CCSD(T) on a cluster": -0.67, "HSE06-D3(BJ)": -0.58, "rev-vdW-DF2": -0.73, "RPBE": -0.32, "ωB97M-V on a cluster": -0.66}], "agreement": {"margin": 0.03, "all methods but RPBE and CCSD(T) on a cluster and ωB97M-V on a cluster": {"on_each_member's_sign": {"agree": 9, "disagree": 0}, "on_each_pair's_order": {"agree": 34, "disagree": 1, "too_close_to_tell": 1}}, "all methods": {"on_each_member's_sign": {"agree": 9, "disagree": 0}, "on_each_pair's_order": {"agree": 32, "disagree": 2, "too_close_to_tell": 2}}, "HSE06-D3(BJ) against r²SCAN+rVV10": {"on_each_member's_sign": {"agree": 9, "disagree": 0}, "on_each_pair's_order": {"agree": 34, "disagree": 1, "too_close_to_tell": 1}, "mean_difference": 0.0467, "mean_absolute_difference_as_percent_of_the_mean_size": 3.0, "mean_absolute_difference_in_changes_between_members_as_percent_of_their_mean_size": 4.3}, "rev-vdW-DF2 against r²SCAN+rVV10": {"on_each_member's_sign": {"agree": 9, "disagree": 0}, "on_each_pair's_order": {"agree": 36, "disagree": 0}, "mean_difference": 0.0844, "mean_absolute_difference_as_percent_of_the_mean_size": 4.8, "mean_absolute_difference_in_changes_between_members_as_percent_of_their_mean_size": 6.2}, "RPBE against r²SCAN+rVV10": {"on_each_member's_sign": {"agree": 9, "disagree": 0}, "on_each_pair's_order": {"agree": 34, "disagree": 1, "too_close_to_tell": 1}, "mean_difference": 0.334, "mean_absolute_difference_as_percent_of_the_mean_size": 15.3, "mean_absolute_difference_in_changes_between_members_as_percent_of_their_mean_size": 4.7}, "CCSD(T) on a cluster against r²SCAN+rVV10": {"on_each_member's_sign": {"agree": 6, "disagree": 0}, "on_each_pair's_order": {"agree": 14, "disagree": 0, "too_close_to_tell": 1}, "mean_difference": 0.0283, "mean_absolute_difference_as_percent_of_the_mean_size": 3.3, "mean_absolute_difference_in_changes_between_members_as_percent_of_their_mean_size": 3.8}, "ωB97M-V on a cluster against r²SCAN+rVV10": {"on_each_member's_sign": {"agree": 6, "disagree": 0}, "on_each_pair's_order": {"agree": 15, "disagree": 0}, "mean_difference": 0.0167, "mean_absolute_difference_as_percent_of_the_mean_size": 2.8, "mean_absolute_difference_in_changes_between_members_as_percent_of_their_mean_size": 3.4}}}]}